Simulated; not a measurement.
{"formula": "La3RhCu", "space_group": "P2_1/c", "property": "plasma frequency and Fermi velocity", "method": {"name": "r²SCAN", "program": "The DFT code and BoltzTraP2 26.3.1", "known_error": "In our tests on 28 metals, its plasma frequencies missed the measured ones by 13% in the median and were mostly too high, most of all in the magnets Fe and FeSn, at 1.7 and 2.6 times the measured."}, "notes": ["BoltzTraP2 interpolated the bands from 2149 irreducible k-points. The sums over the Fermi surface are at 300 K, without spin–orbit coupling. The plasma frequency is Drude's, unscreened. All electrons are taken to have one mean free path λ, which isn't calculated. Correlations that make electrons heavier are left out."], "values": {"plasma_frequency_eV": 1.77, "rms_fermi_velocity_1e5_m_per_s": 2.05, "resistivity_times_mean_free_path_1e-16_ohm_m2": 34.6, "lowest_plasma_frequency_eV": 1.59, "highest_plasma_frequency_eV": 1.88, "resistivity_times_mean_free_path_along_best_axis_1e-16_ohm_m2": 31.5, "resistivity_times_mean_free_path_along_worst_axis_1e-16_ohm_m2": 42.1}, "structure": {"cell": {"a": 9.079, "b": 7.444, "c": 8.599, "beta": 105.81}, "sites": [["La", "4e", 0.0461, 0.0105, 0.2271], ["La", "4e", 0.2919, 0.6515, 0.1139], ["La", "4e", 0.3438, 0.1741, 1.0023], ["Rh", "4e", 0.0623, 0.1935, 0.5205], ["Cu", "4e", 0.4179, 0.5378, 0.8441]], "relaxed_in": "r²SCAN", "starting_structure": "a calculated one from the Alexandria database"}, "ground_state": {"method": "r²SCAN", "program": "dft", "energy_above_hull_meV_per_atom": 34, "magnetic_order": "none"}, "notes_on_the_results": {"notes": ["The plasma frequency is 1.88 eV at 13° from the normal to the bc plane, 1.82 at 13° from c and 1.59 along b, with a root mean square of 1.77. On their own k-mesh, these sums have 0.80 states per eV and atom at the Fermi level.", "The resistivity times λ is 31.5 × 10⁻¹⁶ Ω m² at 5° from a, 31.9 at 5° from the normal to the ab plane and 42.1 along b, with a harmonic mean of 34.6."]}, "run_times": {"this_property": ["r²SCAN single point with band energies, 13 runs (20 atoms, 90 k-points): from 33 s (bands at 48 k-points) to 3.9 min (bands at 320 k-points) on 16 vCPUs, summing to 25 min.", "BoltzTraP2, band interpolation and Boltzmann transport, 5 runs (20 atoms, 12 bands): from 3 s (48 irreducible k-points) to 20 s (2,149 irreducible k-points) on 4 vCPUs (AMD EPYC), summing to 33 s.", "Together these used 6.6 vCPU-hours."]}}